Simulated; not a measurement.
{"material": "amorphous Al₇₇La₁₈Si₅ oxide", "nominal_atomic_percent": {"Al": 30.5, "La": 7.13, "O": 60.4, "Si": 1.98}, "how_its_cells_were_made": "The learned potential PET-MAD-S 1.6 cooled 6 melts of about 101 atoms (starting temperature 3200 to 3800 K) at 71 to 84 K/ps, with its pressure corrected to DFT's, to 45% of their starting temperature, and then to 300 K in a few ps. VASP, in r²SCAN+rVV10 without spin, then relaxed each glass's atoms and volume at 0 K. Springs kept the hot anions from pairing. So fast a quench leaves more disorder than a real glass has, and the composition may really crystallise or unmix.", "cell": "Number 3 of 6. One cell's values scatter about the glass's.", "atoms_in_the_cell": {"Al": 31, "La": 7, "O": 61, "Si": 2}, "structure": {"method": "A learned potential's quench, last relaxed in r²SCAN+rVV10 by our DFT code.", "cubic_cell_side_angstrom": 10.846, "positions_angstrom": {"Al": [[0.56, 3.13, 5.12], [10.17, 4.07, 10.78], [4.25, 5.56, 1.49], [4.66, 0.38, 3.08], [9.76, 0.47, 8.86], [3.6, 7.14, 7.3], [8.23, 7.05, 4.53], [1.27, 0.35, 3.78], [7.54, 1.25, 3.28], [5.6, 0.33, 10.67], [2.97, 1.23, 1.18], [10.19, 9.45, 5.15], [10.28, 2.67, 2.58], [9.74, 5.78, 2.44], [1.29, 0.49, 6.95], [9.45, 4.52, 6.42], [5.18, 6.17, 4.64], [1.03, 3.32, 7.97], [5.03, 5.95, 9.81], [3.09, 9.39, 5.25], [3.24, 7.71, 2.68], [0.66, 8.19, 7.79], [0.77, 1.58, 10.55], [9.11, 1.38, 6.11], [8.61, 1.65, 0.48], [3.45, 3.37, 9.84], [4.46, 1.25, 8.27], [7.23, 9.22, 9.24], [10.6, 8.59, 2.23], [3.11, 9.82, 8.45], [9.4, 8.31, 10.2]], "La": [[3.74, 3.27, 5.92], [6.82, 8.07, 1.55], [7.2, 6.52, 7.67], [1.11, 6.26, 5.07], [7.07, 2.92, 8.8], [6.53, 9.9, 5.55], [1.47, 6.33, 10.35]], "O": [[4.76, 6.81, 3.05], [8.64, 3.29, 10.65], [2.69, 0.69, 2.81], [0.07, 9.86, 3.48], [0.42, 1.87, 3.8], [1.24, 9.84, 8.03], [6.82, 9.0, 7.59], [1.01, 8.51, 0.98], [3.95, 6.11, 5.93], [8.61, 8.78, 4.71], [9.98, 0.79, 10.59], [2.74, 8.76, 9.89], [10.7, 7.1, 3.15], [4.79, 2.26, 9.68], [5.45, 4.43, 4.5], [9.61, 2.96, 5.58], [2.52, 8.07, 4.23], [9.24, 8.59, 1.1], [1.85, 0.08, 0.33], [10.23, 5.63, 0.73], [6.03, 4.92, 8.88], [4.69, 2.03, 3.89], [7.13, 1.18, 10.57], [8.96, 1.49, 2.22], [0.5, 1.54, 8.69], [3.45, 9.1, 1.62], [1.95, 4.13, 4.64], [4.47, 10.02, 4.4], [0.11, 2.79, 0.96], [1.33, 2.22, 6.42], [10.67, 7.63, 9.23], [7.82, 7.58, 9.8], [3.59, 8.9, 6.89], [9.14, 6.01, 5.58], [3.65, 5.0, 10.48], [5.45, 1.91, 7.03], [5.49, 6.46, 0.56], [2.4, 2.42, 0.04], [4.67, 10.6, 9.2], [10.16, 4.27, 3.23], [0.09, 8.22, 6.14], [8.66, 1.33, 7.8], [4.63, 3.97, 2.04], [7.94, 0.86, 4.95], [8.98, 9.75, 9.18], [8.39, 4.53, 7.73], [6.39, 9.57, 10.74], [2.97, 0.63, 7.65], [1.9, 10.65, 5.33], [4.63, 0.76, 1.24], [1.91, 6.92, 7.74], [2.8, 3.53, 8.21], [6.56, 7.11, 5.21], [6.44, 10.75, 2.97], [8.13, 6.47, 2.87], [2.67, 6.38, 1.67], [6.93, 2.84, 2.91], [10.34, 0.1, 6.16], [0.48, 4.18, 9.48], [0.34, 4.5, 6.73], [4.74, 7.12, 8.58]], "Si": [[5.47, 3.34, 3.26], [2.3, 9.34, 0.49]]}}, "density": {"method": "The volume that VASP's r²SCAN+rVV10 gave after the learned potential's quench.", "known_error": "It was 4% from the measured density (root mean square) in 45 oxide glasses and dense films.", "g_per_cm3": 3.7}, "thermal_conductivity": {"method": "Calculated by the harmonic theory of Allen and Feldman, in r²SCAN+rVV10 without spin, by our plane-wave PAW DFT code. That relaxed the cell's atoms again at its volume, to 0.003 eV/Å, and found its force constants by perturbation theory, at 500 eV and Γ. They were interpolated to 4×4×4 wavevectors, with the long-ranged forces of the Born charges. A mode's diffusivity sums its couplings to the others by the heat flux, and we gave that sum's delta function a Gaussian's standard deviation of 1.4 meV, which is four spacings of the lower half of the modes. The modes have Bose–Einstein statistics, and the structure is frozen at every temperature. Anharmonicity, the long free paths of sound waves, any electrons' heat and a film's interfaces are left out.", "known_error": "It usually reads low, and it failed its check on films. For about 55 bulk oxide glasses at room temperature, it gave a median 0.8 of the measured value, and 0.65 to 1.1 for eight in ten. About a quarter of those were measured as diffusivities, which we multiplied by our own heat capacities. For 19 oxide and nitride films the median was 0.8 too, but that range was 0.5 to 1.6, and it predicted the changes between one laboratory's films no better than assuming none. In–Zn and In–Ga–Zn oxides read 0.45 to 0.75, and no oxide of Hf or Zr could be checked. Other temperatures are nearly unchecked, and the cold values can be much lower still, as Si₃N₄'s was at 100 K.", "at_300_k_w_per_m_k": 1.01, "along_x_y_and_z_at_300_k_w_per_m_k": [0.958, 0.965, 1.11], "by_temperature_w_per_m_k": {"100 K": 0.434, "150 K": 0.648, "200 K": 0.808, "250 K": 0.925, "300 K": 1.01, "400 K": 1.12, "500 K": 1.19, "600 K": 1.23}}, "dielectric_response": {"method": "Perturbation theory in r²SCAN+rVV10 by our DFT code, on a shifted 2×2×2 mesh, with the ions' part from the harmonic modes at Γ. One soft mode can dominate that part in a cell.", "known_error": "These weren't themselves checked against measurements. In 356 oxide cells both constants were a median 2% above those of a method in VASP, whose static constant erred by about 25% against measured oxides. That one was 1.6 to 1.8 times too high for five of nine films with much La or Zr, and only 0.4 to 0.6 of the four highest measured constants, those of Nb₂O₅, SrTa₂O₆, LaLuO₃ and a bismuth borate.", "electronic_dielectric_constant": 2.95, "static_dielectric_constant": 10.7, "mean_born_charges_e": {"Al": 2.69, "La": 3.91, "O": -1.92, "Si": 3.09}}, "run_times": ["r²SCAN+rVV10 relaxation, perturbation theory with a field and Allen–Feldman sums in our DFT code (101 atoms): 454 s on 16 vCPUs (AMD EPYC)."]}